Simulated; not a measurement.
{"formula": "V5Co8", "space_group": "R-3m", "property": "electric field gradients and quadrupole couplings", "method": {"name": "r²SCAN", "program": "dft", "known_error": "In our tests on 74 crystals, none a known magnet or with a U, 83 quadrupole couplings lay typically 10% from the measured ones, but small ones can be far off, and in four salts with nearly degenerate d orbitals Fe's Mössbauer splittings were mostly 1.6 to 3 times too large."}, "notes": ["The gradients are for atoms at rest. Vzz is the tensor's principal value of largest size. A coupling is the size of eQVzz/h, for the isotope's tabulated quadrupole moment Q (Stone, IAEA, INDC(NDS)-0833, 2021). A site's number counts its element's sites in the structure's order.", "The gradients are those of the magnetic state, whose order, uneven filling of the orbitals or slight distortion can give a site a gradient or an asymmetry that the structure's symmetry forbids. Where it makes a site's atoms differ, the largest is given. An NQR line leaves out the hyperfine field of that order, which would split it.", "The remaining notes are on the crystal's structure and ground state.", "r²SCAN puts the magnetic metals Cr, Fe and Co too low in energy beside many of their compounds, so one that has been made can seem unstable, most of all where that element is among its competing phases.", "r²SCAN can give a metal moments that are too large, or that the real one lacks, and can choose the wrong order."], "caution": "Some of these results are doubtful; see the notes after them.", "values": {"sites": {"V1": {"Vzz_1e21_V_per_m2": -4.58, "asymmetry": 0.0, "Vzz_axis": "along c", "isotope": "51V", "quadrupole_coupling_size_MHz": 5.76, "highest_NQR_line_MHz": 1.23}, "V2": {"Vzz_1e21_V_per_m2": -1.98, "asymmetry": 0.0, "Vzz_axis": "along c", "isotope": "51V", "quadrupole_coupling_size_MHz": 2.49, "highest_NQR_line_MHz": 0.534}, "V3": {"Vzz_1e21_V_per_m2": 2.46, "asymmetry": 0.0, "Vzz_axis": "along c (along its bonds to Co and V)", "isotope": "51V", "quadrupole_coupling_size_MHz": 3.09, "highest_NQR_line_MHz": 0.662}, "Co1": {"Vzz_1e21_V_per_m2": -0.38, "asymmetry": 0.0, "isotope": "59Co", "quadrupole_coupling_size_MHz": 3.86, "highest_NQR_line_MHz": 0.828}, "Co2": {"Vzz_1e21_V_per_m2": -3.86, "asymmetry": 0.23, "isotope": "59Co", "quadrupole_coupling_size_MHz": 39.2, "highest_NQR_line_MHz": 8.36}}}, "structure": {"cell": {"a": 4.625, "c": 25.057}, "sites": [["V", "3a", 0, 0, 0], ["V", "6c", 0, 0, 0.163], ["V", "6c", 0, 0, 0.4506], ["Co", "6c", 0, 0, 0.3481], ["Co", "18h", 0.1627, 0.8373, 0.743]], "relaxed_in": "r²SCAN", "starting_structure": "a calculated one from the Open Quantum Materials Database"}, "ground_state": {"method": "r²SCAN", "program": "dft", "energy_above_hull_meV_per_atom": 120, "magnetic_order": "ferrimagnetic"}, "notes_on_the_results": {"notes": ["By Löwdin's projections, V1's d orbitals hold 4.08 electrons, and dxy + dx²−y² − (dxz + dyz)/2 − dz² is −0.18, with z along the axis of Vzz; V2's d orbitals hold 3.95 electrons, and dxy + dx²−y² − (dxz + dyz)/2 − dz² is +0.04, with z along the axis of Vzz; V3's d orbitals hold 3.96 electrons, and dxy + dx²−y² − (dxz + dyz)/2 − dz² is −0.01, with z along the axis of Vzz. These counts move charge from anions to cations, so they compare only between sites with like neighbours, and to about 0.03 electron. A positive imbalance makes Vzz more positive, but uneven p orbitals, which aren't counted, often outweigh it.", "At Co1 and Co2, a coarser mesh of k-points may change the gradient by up to a quarter, or by 0.04 × 10²¹ V/m² where it is small."]}, "run_times": {"this_property": ["r²SCAN single point with electric field gradients, 2 runs (13 atoms, spin-polarised): 47 s (578 k-points) and 2.0 min (1,372 k-points) on 16 vCPUs (Intel Xeon).", "r²SCAN single point (13 atoms, 578 k-points, spin-polarised): 60 s on 16 vCPUs (Intel Xeon).", "Together these used 60 vCPU-minutes."]}}